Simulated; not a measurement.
{"formula": "Co2NbIn", "space_group": "P4/mmm", "property": "optical response and colour of a metal", "method": {"name": "r²SCAN", "program": "dft", "known_error": "In our tests on 21 metals, its reflectance near 633 nm missed the measured one by 4 percentage points in the median, but by 19 to 28 in copper, TiN and AuAl₂, and in an earlier test by 38 in VN."}, "notes": ["The spectrum is that of independent particles, without local fields or spin–orbit coupling. The free electrons' damping isn't calculated, but taken as 0.1 eV. The transitions between bands are smeared by 0.1 eV, and their lifetimes, which would smooth peaks and dips, are left out.", "A reflectance is a flat surface's at normal incidence, and the colour is that of its mirror reflection in daylight. They and ε are means over polarisations. The film is free-standing and has that mean ε, and the sunlight is AM1.5G. The sphere is far smaller than the wavelength, and a value for a range is a mean over photon energy. The dip is the lowest clear local minimum from 390 to 750 nm, and its place is only rough.", "These are the figures of the magnetic order that is given, and can change much with that order. The plasma energy and colour can be far off if the moments are false.", "The lowest plasmon is taken as the first energy at which ε₁ rises through zero with an ε₂ under 2, or under 5 if that zero is sharp. The strongest peak of energy loss can lie far higher. Over 8 eV ε₁ often grazes zero, so the plasmon can be many eV wide, and another zero could have counted. Its energy hasn't been tested against measurement.", "The remaining notes are on the crystal's structure and ground state.", "r²SCAN puts the magnetic metals Cr, Fe and Co too low in energy beside many of their compounds, so one that has been made can seem unstable, most of all where that element is among its competing phases.", "r²SCAN can give a metal moments that are too large, or that the real one lacks, and can choose the wrong order."], "structure": {"cell": {"a": 3.131, "c": 6.132}, "sites": [["Co", "2g", 0, 0, 0.2266], ["Nb", "1c", 0.5, 0.5, 0], ["In", "1d", 0.5, 0.5, 0.5]], "relaxed_in": "r²SCAN", "starting_structure": "a calculated one from the Alexandria database"}, "values": {"unscreened_plasma_energy_of_free_electrons_eV": 2.51, "least_unscreened_plasma_energy_over_polarisations_eV": 1.55, "polarisation_of_plasmon_and_onset": "across c", "lowest_plasmon_eV": 14.92, "interband_onset_eV": null, "reflectance_percent": {"450 nm": 54, "550 nm": 51, "633 nm": 53, "650 nm": 53}, "permittivity_at_633_nm": {"ε1": 14, "ε2": 25}, "dip_in_reflectance": {"wavelength_nm": 400, "reflectance_percent": 50}, "interband_ε2": {"0.5 eV": 25, "0.75 eV": 20, "1 eV": 26, "1.25 eV": 30, "1.5 eV": 21, "2 eV": 25, "3 eV": 20, "5 eV": 11}, "colour_CIELAB": {"L*": 77, "a*": 2, "b*": -2, "C*": 2}, "sunlight_absorbed_by_an_opaque_piece_percent": 48, "daylight_through_a_10_nm_film_percent": 18, "width_of_hyperbolic_range_eV": 0.0, "absorption_of_a_small_sphere_in_water_um2_per_um3": {"400 to 700 nm": 8.6, "700 to 1350 nm": 3.5}, "mean_interband_ε2_from_800_to_2500_nm": 24}, "ground_state": {"method": "r²SCAN", "program": "dft", "energy_above_hull_meV_per_atom": 59, "magnetic_order": "antiferromagnetic"}, "notes_on_the_results": {"notes": ["The free electrons' plasma energy is 2.51 eV (2.9 across c and 1.5 along c). The plasmon is given for light polarised across c, where the crystal conducts best. That polarisation's ε₁ first rises through zero at 0.45 eV, but with an ε₂ of 17 that is too damped to count as a plasmon. The lowest zero that is sharp, or has little loss, is the plasmon at 14.92 eV.", "Up to 8 eV, the mean ε₂ of the transitions between bands has local peaks of 31 at 1.2 eV, 26 at 2.7 eV and 24 at 3.4 eV. For light polarised across c, the ε₂ of the transitions between bands is already over 1 at 0.3 eV, the lowest energy that is looked at, so no onset is given. A clear window, in which it stays under 1 just above the plasmon, is looked for only where the plasmon lies under 5 eV.", "The absorption of a small sphere of it in water has no strong, clear peak between 0.5 and 5 eV, but rises to 48 μm² per μm³ by 5 eV. The sphere's plasmon needs ε₁ near −3.5 and a small ε₂.", "From 3.42 eV to 3.62 eV, ε₁ is negative for one polarisation and positive for another, and that is the widest of several such stretches. But to count as hyperbolic it has to be larger in size than ε₂ in both, and no such range is 0.05 eV wide. Within that stretch it comes nearest at 3.52 eV, where ε is 1.2 + 23i across c and −1.2 + 24i along c.", "The remaining notes are on the crystal's structure and ground state.", "The crystal lies 59 meV per atom above another structure of this formula, one built by analogy with a form of Co₂NbAl, in space group Fm-3m."]}, "run_times": {"this_property": ["r²SCAN single point with independent-particle optics (8 atoms, 1,944 k-points, 972-point k-mesh for the optics, 129 bands, k·p interpolation between the k-points, spin-polarised): 3.2 min on 16 vCPUs (AMD EPYC)."]}}